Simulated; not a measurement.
{"formula": "Sr3Al2ZrO9", "space_group": "P-3m1", "property": "magnetocrystalline anisotropy and orbital moments", "method": {"name": "r²SCAN with spin–orbit coupling, by second variation with a local stand-in for r²SCAN's exchange–correlation kernel in the spins' response", "program": "dft", "known_error": "On 20 ferromagnetic metals in our tests, given their measured structures and orders, it had the measured easy direction for 15 and the anisotropy constant within a factor of two for 10, but another order can reverse its sign."}, "notes": ["These values belong to the calculated collinear order, which may well not be the real one, and another order would have others.", "The finest k-mesh has 2,304 points, with 106 empty bands and a smearing of 0.1 eV.", "An element's sites are numbered as they come in the structure.", "The remaining notes are on the crystal's structure and ground state.", "r²SCAN can give a metal moments that are too large, or that the real one lacks, and can choose the wrong order."], "caution": "The crystal's structure or ground state is in some doubt; see the notes after the results.", "values": {"anisotropy_constant_MJ_per_m3": null}, "structure": {"cell": {"a": 5.533, "c": 6.79}, "sites": [["Sr", "1a", 0, 0, 0], ["Sr", "2d", "1/3", "2/3", 0.3237], ["Al", "2d", "1/3", "2/3", 0.8386], ["Zr", "1b", 0, 0, 0.5], ["O", "3e", 0.5, 0, 0], ["O", "6i", 0.1739, 0.8261, 0.6796]], "relaxed_in": "r²SCAN", "starting_structure": "a calculated one from the Alexandria database"}, "ground_state": {"method": "r²SCAN", "program": "dft", "energy_above_hull_meV_per_atom": 87, "magnetic_order": "ferromagnetic"}, "notes_on_the_results": {"notes": ["None of the figures below is given as a value, since it is an oxide or a halide that comes out as a metal, which is often false and then spoils the anisotropy.", "Spin–orbit coupling is added to the collinear state by second variation. In r²SCAN the spin moments within atomic spheres are O1 0.32, O2 0.15 μB. The net spin moment gives μ₀M = 0.13 T.", "The spins come out lying in the plane at right angles to c. Along c they cost 0.0068 meV per magnetic atom more, so K = −0.0182 MJ/m³, to within about 0.0030 from the k-points and their smearing.", "Orbital moments within atomic spheres, in second variation, with the spins along c and then along a, and positive where parallel to the atom's spin: O1 0.002 and 0.003 μB.", "The remaining notes are on the crystal's structure and ground state.", "The ground state's Fermi level lies about 0.6 eV below a gap of about 4.7 eV, with 2 holes between them for every 15 atoms. The crystal's carriers and moments are those of holes in its anions' p bands. A functional without exact exchange spreads such holes too far, and so can a hybrid on the same symmetric structure. A real crystal would probably trap them, on single anions or in bonds between two, and not be a magnetic metal."]}, "run_times": {"this_property": ["r²SCAN single point with force-theorem magnetic anisotropy, 2 runs (15 atoms, 288 k-points, spin-polarised): 54 s and 83 s (2,304-point k-mesh for the non-self-consistent bands) on 16 vCPUs (AMD EPYC).", "pymatgen, Ewald sums of magnetic dipoles: 1 s on 4 vCPUs (AMD EPYC).", "Together these used 37 vCPU-minutes."]}}